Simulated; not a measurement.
{"formula": "SrCaAu2As2", "space_group": "P-3m1", "property": "electric field gradients and quadrupole couplings", "method": {"name": "r²SCAN", "program": "dft", "known_error": "These runs use's own PAW data, which differ from the ground state's."}, "notes": ["The gradients are for atoms at rest. Vzz is the tensor's principal value of largest size. A coupling is the size of eQVzz/h, for the isotope's tabulated quadrupole moment Q (Stone, IAEA, INDC(NDS)-0833, 2021).", "Spin–orbit coupling is left out, which can move the gradients at and beside Au. In our tests it moved some heavy elements' by next to nothing, and Bi's in Bi₂Se₃ by over half."], "caution": "Some of these results are doubtful; see the notes after them.", "structure": {"cell": {"a": 4.449, "c": 8.232}, "sites": [["Sr", "1a", 0, 0, 0], ["Ca", "1b", 0, 0, 0.5], ["Au", "2d", "1/3", "2/3", 0.2674], ["As", "2d", "1/3", "2/3", 0.7426]], "relaxed_in": "r²SCAN", "starting_structure": "a calculated one from the Open Quantum Materials Database"}, "values": {"sites": {"Sr": {"Vzz_1e21_V_per_m2": -0.32, "asymmetry": 0.0, "isotope": "87Sr", "quadrupole_coupling_size_MHz": 2.34, "highest_NQR_line_MHz": 0.391}, "Ca": {"Vzz_1e21_V_per_m2": 0.11, "asymmetry": 0.0, "isotope": "43Ca", "quadrupole_coupling_size_MHz": 0.108, "highest_NQR_line_MHz": 0.023}, "Au": {"Vzz_1e21_V_per_m2": 43.5, "asymmetry": 0.0, "Vzz_axis": "along c", "isotope": "197Au", "quadrupole_coupling_size_MHz": 576, "highest_NQR_line_MHz": 288}, "As": {"Vzz_1e21_V_per_m2": -15.9, "asymmetry": 0.0, "isotope": "75As", "quadrupole_coupling_size_MHz": 119, "highest_NQR_line_MHz": 59.7}}}, "ground_state": {"method": "r²SCAN", "program": "dft", "energy_above_hull_meV_per_atom": 0, "magnetic_order": "none"}, "notes_on_the_results": {"notes": ["By Löwdin's projections in the DFT code, Au's d orbitals hold 9.65 electrons, and dxy + dx²−y² − (dxz + dyz)/2 − dz² is −0.06, with z along the axis of Vzz. These counts move charge from anions to cations, so they compare only between sites with like neighbours, and to about 0.03 electron. A positive imbalance makes Vzz more positive, but uneven p orbitals, which aren't counted, often outweigh it.", "The gradient at Au is less sure than the known error says. Those of linear gold(I) were 11 to 38% too small, and those of square-planar gold(III) up to 1.9 mm/s off, most of all where the measured one is near zero.", "At Sr, Ca and As, a coarser mesh of k-points may change the gradient by up to a quarter, or by 0.04 × 10²¹ V/m² where it is small."]}, "run_times": {"this_property": ["r²SCAN single point with electric field gradients (6 atoms, 3,240 k-points): 32 s on 4 vCPUs (Intel Xeon).", "r²SCAN single point with electric field gradients on a coarser k-mesh as a check (6 atoms, 1,568 k-points): 24 s on 4 vCPUs (Intel Xeon).", "r²SCAN single point (6 atoms, 726 k-points): 17 s on 4 vCPUs (AMD EPYC).", "Together these used 4.9 vCPU-minutes."]}}